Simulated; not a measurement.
{"formula": "CaZr2Zn9", "space_group": "R-3m", "property": "relaxed structure and formation energy", "method": {"name": "r²SCAN", "program": "dft", "known_error": "On alloys and other crystals with few anions or none in our tests, it missed measured formation enthalpies by 0.05 eV per atom and volumes by 1.5% on average. Its competing phases and elements may have used any of our builds. Put on one zero, their energies agreed within 0.13 meV per atom in nine of ten, but about one magnetic run in fifty ended in another state."}, "notes": ["A learned potential took the relaxation's first steps, and DFT finished it. No distortion of lower symmetry was looked for, except any that an order of spins or orbitals brings, so the crystal may be unstable against one.", "The hull is built from a list of measured and predicted phases of these elements, in the same method. Most of those were relaxed by a learned potential and then loosely by DFT, which in a few left the potential's cell as it was.", "In our tests the cohesive energies of 22 transition metals missed by 0.4 eV per atom on average, and a compound carries its elements' errors in proportion.", "The states at the Fermi level are averaged over about 0.1 eV.", "A label such as Zn1 counts that element's sites, in the structure's order.", "Our list of phases has no other structure of this formula, so none was compared.", "r²SCAN can give a metal moments that are too large, or that the real one lacks, and can choose the wrong order."], "structure": {"cell": {"a": 5.252, "c": 25.171}, "sites": [["Ca", "3a", 0, 0, 0], ["Zr", "6c", 0, 0, 0.1461], ["Zn", "3b", 0, 0, 0.5], ["Zn", "6c", 0, 0, 0.3352], ["Zn", "18h", 0.1634, 0.8366, 0.2486]], "relaxed_in": "r²SCAN", "before_relaxation": {"source": "a calculated one from the Alexandria database", "space_group": "R-3m", "cell": {"a": 5.329, "c": 25.295}, "sites": [["Ca", "3a", 0, 0, 0], ["Zr", "6c", 0, 0, 0.1454], ["Zn", "3b", 0, 0, 0.5], ["Zn", "6c", 0, 0, 0.3355], ["Zn", "18h", 0.1627, 0.8373, 0.2476]]}}, "values": {"formation_energy_eV_per_atom": -0.313, "energy_above_hull_meV_per_atom": 6, "cohesive_energy_eV_per_atom": 2.54, "band_gap_eV": 0.0, "states_at_fermi_level_per_eV_per_atom": 0.44, "unenhanced_sommerfeld_coefficient_mJ_per_K2_per_mol_of_atoms": 1.04, "density_g_per_cm3": 6.72, "volume_Å3_per_atom": 16.7, "magnetic_order": "ferromagnetic", "kind_of_order_is_decided_in_this_method": true, "net_moment_μB_per_formula_unit": 1.94, "dimensions_of_bonding": 3, "is_polar": false, "nearest_neighbours_Å": {"Zn–Zn": 2.57, "Zr–Zn": 2.98, "Ca–Zn": 3.03}, "neighbours": {"Ca": "18 Zn (6 at 3.03 and 12 at 3.38 Å) and 2 Zr at 3.68 Å", "Zr": "12 Zn (3 at 2.98, 6 at 3.05 and 3 at 3.08 Å), 3 Zr at 3.20 Å and 1 Ca at 3.68 Å", "Zn1": "6 Zn at 2.58 Å and 6 Zr at 3.08 Å [icosahedron]", "Zn2": "9 Zn (3 at 2.59, 3 at 2.64 and 3 at 3.03 Å) and 3 Ca at 3.03 Å", "Zn3": "7 Zn at 2.57 to 2.68 Å, 3 Zr (1 at 2.98 and 2 at 3.05 Å) and 2 Ca at 3.38 Å [icosahedron]"}, "lowest_mixture_of_other_formulas": [{"formula": "CaZn5", "space_group": "P6/mmm", "share_of_atoms": 0.5, "formation_energy_eV_per_atom": -0.263, "structure_is_from": "the Materials Project"}, {"formula": "ZrZn2", "space_group": "Fd-3m", "share_of_atoms": 0.5, "formation_energy_eV_per_atom": -0.374, "structure_is_from": "the Materials Project"}], "energy_above_that_mixture_meV_per_atom": 6}, "notes_on_the_results": {"notes": ["The formation energy is relative to fcc Ca, ω-Zr (lower in r²SCAN than its usual form) and hcp Zn."]}, "run_times": {"relaxation_and_ground_state": ["The learned potential PET-MAD, first guess at the structure, which DFT may not use (12 atoms): 13 s on 4 vCPUs (AMD EPYC).", "r²SCAN single point, 3 runs (12 atoms): from 11 s (256 k-points, light settings) to 19 s (256 k-points, spin-polarised, light settings) on 4 vCPUs (AMD EPYC), summing to 43 s.", "r²SCAN single point, 12 runs (spin-polarised): from 11 s (24 atoms, 128 k-points, light settings) to 3.0 min (48 atoms, 256 k-points) on 16 vCPUs (AMD EPYC), summing to 9.7 min.", "r²SCAN relaxation, 4 runs (spin-polarised): from 17 s (12 atoms, 196 k-points, 5 steps) to 77 s (48 atoms, 54 k-points, 4 steps) on 16 vCPUs (AMD EPYC), summing to 2.7 min.", "r²SCAN single point (12 atoms, 256 k-points, spin-polarised, light settings): 1.9 min on 4 vCPUs (AMD EPYC).", "r²SCAN single point with band energies (12 atoms, 1,024 k-points, bands at 150 k-points, spin-polarised): 44 s on 16 vCPUs (Intel Xeon).", "Together these used 3.7 vCPU-hours."]}}